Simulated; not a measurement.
{"formula": "Th2OsInPb", "space_group": "P2_1/m", "property": "plasma frequency and Fermi velocity", "method": {"name": "r²SCAN", "program": "The DFT code and BoltzTraP2 26.3.1", "known_error": "In our tests on 28 metals, its plasma frequencies missed the measured ones by 13% in the median and were mostly too high, most of all in the magnets Fe and FeSn, at 1.7 and 2.6 times the measured."}, "notes": ["BoltzTraP2 interpolated the bands from 4117 irreducible k-points. The sums over the Fermi surface are at 300 K, without spin–orbit coupling. The plasma frequency is Drude's, unscreened. All electrons are taken to have one mean free path λ, which isn't calculated. Correlations that make electrons heavier are left out."], "structure": {"cell": {"a": 8.028, "b": 4.244, "c": 8.984, "beta": 115.22}, "sites": [["Th", "2e", 0.0463, 0.25, 0.1917], ["Th", "2e", 0.5649, 0.25, 0.8578], ["Os", "2e", 0.2194, 0.25, 0.9488], ["In", "2e", 0.1224, 0.25, 0.6079], ["Pb", "2e", 0.6466, 0.25, 0.4876]], "relaxed_in": "r²SCAN", "starting_structure": "a calculated one from the Alexandria database"}, "values": {"plasma_frequency_eV": 3.59, "rms_fermi_velocity_1e5_m_per_s": 4.71, "resistivity_times_mean_free_path_1e-16_ohm_m2": 19.5, "lowest_plasma_frequency_eV": 2.52, "highest_plasma_frequency_eV": 4.37, "resistivity_times_mean_free_path_along_best_axis_1e-16_ohm_m2": 14.3, "resistivity_times_mean_free_path_along_worst_axis_1e-16_ohm_m2": 33.9}, "ground_state": {"method": "r²SCAN", "program": "dft", "energy_above_hull_meV_per_atom": 7, "magnetic_order": "none"}, "notes_on_the_results": {"notes": ["The plasma frequency is 4.37 eV at 3° from a, 3.66 along b and 2.52 at 3° from the normal to the ab plane, with a root mean square of 3.59. On their own k-mesh, these sums have 0.62 states per eV and atom at the Fermi level.", "The resistivity times λ is 14.3 × 10⁻¹⁶ Ω m² at 3° from a, 18.2 along b and 33.9 at 3° from the normal to the ab plane, with a harmonic mean of 19.5."]}, "run_times": {"this_property": ["r²SCAN single point with band energies, 11 runs (10 atoms, 180 k-points): from 21 s (bands at 80 k-points) to 1.8 min (bands at 1,373 k-points) on 16 vCPUs, summing to 9.1 min.", "BoltzTraP2, band interpolation and Boltzmann transport, 4 runs (10 atoms, 7 bands): from 2 s (80 irreducible k-points) to 11 s (1,530 irreducible k-points) on 4 vCPUs (AMD EPYC), summing to 20 s.", "BoltzTraP2, band interpolation and Boltzmann transport (10 atoms, 7 bands, 4,117 irreducible k-points): 45 s on 32 vCPUs (AMD EPYC).", "Together these used 2.9 vCPU-hours."]}}